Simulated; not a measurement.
{"formula": "NaTlB2Br8", "space_group": "R-3", "property": "spin–orbit splittings at the band edges", "method": {"name": "r²SCAN with spin–orbit coupling", "program": "dft", "known_error": "In our tests on 11 semiconductors with no atom heavier than tellurium, r²SCAN's split-off energies were typically 5% under the measured ones (in Carrier and Wei, arXiv:cond-mat/0403409), while its gaps are usually too narrow, and its spin splittings have had only one test against measurement (Sakano et al., arXiv:1205.3005)."}, "notes": ["The bands, and so the gap, were made self-consistent with spin–orbit coupling, with no atom moved.", "The crystal has an inversion, which with time reversal keeps every level twofold, so no band's spins are split.", "Coordinates of k are in the reciprocal axes of the conventional cell.", "The remaining notes are on the crystal's structure and ground state.", "Without spin–orbit coupling, the gap in r²SCAN+rVV10 of a halide of Tl or Pb is typically about 10% too narrow.", "With spin–orbit coupling a gap in r²SCAN+rVV10 is usually too narrow, so it needn't be nearer the real one than the gap without."], "values": {"r²SCAN_gap_without_the_coupling_eV": 4.9, "r²SCAN_gap_with_the_coupling_eV": 4.23, "valence_top_at": "Γ", "conduction_bottom_at": "zone-boundary point k = (0, 0, 1.5)", "valence_spin_splitting_meV": 0, "valence_spin_splitting_coefficient_α_eV_Å": 0, "conduction_spin_splitting_meV": 0, "conduction_spin_splitting_coefficient_α_eV_Å": 0}, "structure": {"cell": {"a": 6.389, "c": 27.792}, "sites": [["Na", "3a", 0, 0, 0], ["Tl", "3b", 0, 0, 0.5], ["B", "6c", 0, 0, 0.2452], ["Br", "6c", 0, 0, 0.173], ["Br", "18f", 0.0193, 0.3829, 0.9359]], "relaxed_in": "r²SCAN+rVV10", "starting_structure": "a calculated one from the Alexandria database"}, "ground_state": {"method": "r²SCAN+rVV10", "program": "dft", "energy_above_hull_meV_per_atom": 5, "magnetic_order": "none"}, "notes_on_the_results": {"notes": ["Without the coupling, neither edge is a threefold level that lies clear of the other bands, so no split-off energy is given."]}, "run_times": {"this_property": ["r²SCAN single point, 2 runs (12 atoms): 7 s (32 k-points) and 16 s (196 k-points) on 4 vCPUs (Intel Xeon).", "r²SCAN single point with band energies, 2 runs (12 atoms, 32 k-points): 10 s (bands at 31 k-points) and 16 s (bands at 51 k-points) on 4 vCPUs (Intel Xeon).", "r²SCAN+SOC single point with band energies (12 atoms, 32 k-points, with a search for the band edges over many further k-points): 8 s on 16 vCPUs (Intel Xeon).", "Together these used 5.4 vCPU-minutes."]}}